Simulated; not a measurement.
{"formula": "KHF", "space_group": "C2/m", "property": "spin–orbit splittings at the band edges", "method": {"name": "r²SCAN with spin–orbit coupling", "program": "dft", "known_error": "In our tests on 11 semiconductors with no atom heavier than tellurium, r²SCAN's split-off energies were typically 5% under the measured ones (in Carrier and Wei, arXiv:cond-mat/0403409), while its gaps are usually too narrow, and its spin splittings have had only one test against measurement (Sakano et al., arXiv:1205.3005)."}, "notes": ["The bands, and so the gap, were made self-consistent with spin–orbit coupling, with no atom moved.", "The crystal has an inversion, which with time reversal keeps every level twofold, so no band's spins are split.", "Coordinates of k are in the reciprocal axes of the conventional cell.", "The remaining notes are on the crystal's structure and ground state.", "The gap in r²SCAN+rVV10 is typically 20 to 30% too narrow, by our tests."], "values": {"r²SCAN_gap_without_the_coupling_eV": 6.82, "r²SCAN_gap_with_the_coupling_eV": 6.81, "valence_top_at": "zone-boundary point k = (1, 0, 0)", "conduction_bottom_at": "zone-boundary point k = (0, 0, 0.5)", "valence_spin_splitting_meV": 0, "valence_spin_splitting_coefficient_α_eV_Å": 0, "conduction_spin_splitting_meV": 0, "conduction_spin_splitting_coefficient_α_eV_Å": 0}, "structure": {"cell": {"a": 14.915, "b": 3.658, "c": 3.694, "beta": 88.38}, "sites": [["K", "4i", 0.1599, 0, 0.2594], ["H", "4i", 0.4796, 0, 0.4421], ["F", "4i", 0.3347, 0, 0.2387]], "relaxed_in": "r²SCAN+rVV10", "starting_structure": "a calculated one from the Alexandria database"}, "ground_state": {"method": "r²SCAN+rVV10", "program": "dft", "energy_above_hull_meV_per_atom": 50, "magnetic_order": "none"}, "notes_on_the_results": {"notes": ["Without the coupling, neither edge is a threefold level that lies clear of the other bands, so no split-off energy is given."]}, "run_times": {"this_property": ["r²SCAN single point, 2 runs (6 atoms): 5 s (100 k-points) and 14 s (384 k-points) on 4 vCPUs (Intel Xeon).", "r²SCAN single point with band energies, 2 runs (6 atoms, 100 k-points): 8 s (bands at 25 k-points) and 12 s (bands at 180 k-points) on 4 vCPUs (Intel Xeon).", "r²SCAN+SOC single point with band energies (6 atoms, 100 k-points, with a search for the band edges over many further k-points): 5 s on 16 vCPUs (Intel Xeon).", "Together these used 3.9 vCPU-minutes."]}}